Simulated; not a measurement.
{"formula": "TiSe3", "space_group": "P2_1/m", "property": "vacancy", "of": {"defect": "Se vacancy", "site": ["Se", "2e", 0.6132, 0.25, 0.8277], "charge": 0}, "method": {"name": "r²SCAN+rVV10 supercell, relaxed in a fixed cell", "program": "dft", "known_error": "In 25 pure metals the vacancy's energy was 0.3 eV from the measured one on average and up to 1.1 eV off, and five vacancies other than O's in compounds with a gap were 0.2 to 1.1 eV too low; no alloy or metallic compound was checked, and of magnetic compounds only two oxides, whose O vacancies were 0.3 and 0.9 eV too high."}, "notes": ["It is in a supercell of 64 atoms that repeats every 11.7 Å.", "Only the neutral defect was calculated, though in a crystal with a gap a charged one may cost less.", "An element's sites are numbered in the order in which the structure lists them."], "caution": "Some of these results are doubtful; see the notes after them.", "structure": {"cell": {"a": 5.328, "b": 3.551, "c": 9.28, "beta": 97.81}, "sites": [["Ti", "2e", 0.2144, 0.25, 0.3443], ["Se", "2e", 0.0465, 0.25, 0.8203], ["Se", "2e", 0.6132, 0.25, 0.8277], ["Se", "2e", 0.7371, 0.25, 0.4504]], "relaxed_in": "r²SCAN+rVV10", "starting_structure": "a calculated one from the Alexandria database"}, "values": {"formation_energy_with_its_atom_put_in_its_element_eV": 0.32, "element_as": "trigonal Se (space group P3_121)", "change_of_net_moment_muB": 0.0}, "ground_state": {"method": "r²SCAN+rVV10", "program": "dft", "energy_above_hull_meV_per_atom": 11, "magnetic_order": "none"}, "notes_on_the_results": {"notes": ["Of the sites that DFT relaxed, the cheapest is Se2. With no atom moved, it would take 1.08 eV in a run without spin, and perhaps far less with spin.", "Relaxing moves the nearest atoms: 1 Se by 1.13 Å inwards; 2 Ti by 0.09 Å outwards.", "The crystal's gap in r²SCAN+rVV10 is 0.18 eV, and the vacancy leaves no level deep in it, and no free electrons or holes.", "A learned potential (PET-OMat) gave DFT its first guesses, and found no other low minimum by pushing the atoms around this vacancy. From the undistorted crystal, DFT reached the same energy. Also relaxed: Se1, at the same energy (its largest move is Se's 1.20 Å). A further site was relaxed only with that potential, which puts Se3 higher, though it can misrank them.", "The crystal lies above a mixture that has elemental Se, so Se's chemical potential in it may be above the element's, which would raise the energy by as much.", "The remaining notes are on the crystal's structure and ground state.", "In r²SCAN+rVV10, a gap as narrow as this crystal's is often half the real one, or less."]}, "run_times": {"this_property": ["The learned potential PET-OMat, relaxations of a supercell with a vacancy (63 atoms, 3 defect positions): 41 s on 16 vCPUs (AMD EPYC).", "r²SCAN+rVV10 relaxation in a fixed cell, 3 runs (2×2×2 k-mesh): from 36 s (64 atoms, 5 steps) to 45 s (63 atoms, 6 steps) on 16 vCPUs (AMD EPYC), summing to 2.1 min.", "r²SCAN+rVV10 relaxation in a fixed cell, 2 runs (63 atoms, 2×2×2 k-mesh, 10 steps): 6 s each on one H100 GPU.", "r²SCAN+rVV10 single point, 6 runs (63 atoms): from 44 s (2×2×2 k-mesh, spin-polarised) to 64 s (32 k-points) on 16 vCPUs (AMD EPYC), summing to 5.2 min.", "r²SCAN+rVV10 single point, 7 runs: from 13 s (8 atoms, 64 k-points) to 2.7 min (63 atoms, 2×2×2 k-mesh, spin-polarised) on 4 vCPUs, summing to 12 min.", "r²SCAN+rVV10 single point (8 atoms, 256 k-points): 13 s on 4 vCPUs (Intel Xeon 6975P-C).", "Together these used 3.0 vCPU-hours and 12 s of an H100.", "Its runs, timed or not, include those on the perfect crystal, but not any shared ones behind its element's energy."]}}